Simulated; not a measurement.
{"formula": "CdSiAs2", "space_group": "I-42d", "property": "point defect", "of": {"defect": "As on Cd's site"}, "method": {"name": "HSE06 supercell at one k-point, with the atoms held where r²SCAN left them after a search in PBEsol, and corrected for its size", "program": "VASP 6.6.1, with our DFT code for the band gap and the permittivities, our DFT code for the step to the valence-band top, and pydefect 0.10.1 for the correction", "known_error": "This sort of defect wasn't checked systematically, but donors' levels deeper than 0.1 eV were 0.3 eV from measured ones on average, and anion vacancies' 0.5 eV. Any check of this hybrid's levels against measurement, here or in the notes, used r²SCAN's step from the supercell's highest filled level to the valence-band top. None was repeated with the hybrid's own step, which is used here. That step is calculated in our DFT code, and is taken to be the same in VASP."}, "notes": ["Charges from +3 to −3 were calculated, in a supercell of 48 atoms whose images lie 10.8 Å apart. There, at one mean-value k-point, away from Γ, VASP relaxed 26 defect structures with PBEsol, and then, with r²SCAN, the best at each charge that the defect held. A relaxation stops, often at its first step in the second functional, once it is predicted to gain under 4 meV more in the first or 8 meV in the second, and that gain is counted. One that runs out of steps may have up to 50 meV left. The size correction (after Kumagai and Oba) uses a static permittivity of 13.5 to 14.1 by axis."], "caution": "Some of these results are doubtful; see the notes after them.", "structure": {"cell": {"a": 5.918, "c": 10.937}, "sites": [["Cd", "4a", 0, 0, 0], ["Si", "4b", 0, 0, 0.5], ["As", "8d", 0.2905, 0.25, 0.125]], "relaxed_in": "r²SCAN", "starting_structure": "a calculated one from the Materials Project"}, "values": {"host_band_gap_eV": 1.43, "stable_charges": [1, 0, -1], "further_charges_may_be_stable": true, "transition_levels": [{"charges": "+1/0", "above_valence_band_eV": 0.9, "below_conduction_band_eV": 0.53}, {"charges": "0/-1", "above_valence_band_eV": 1.18, "below_conduction_band_eV": 0.25}]}, "ground_state": {"method": "r²SCAN", "program": "our DFT code", "energy_above_hull_meV_per_atom": 0, "magnetic_order": "none"}, "notes_on_the_results": {"notes": ["VASP then ran HSE06 on six of the defect's structures and on the perfect cell, with the atoms held. Those are the states that were stable in r²SCAN or might become so, and the hybrid hasn't tested any other charge. The valence-band top is the perfect cell's highest level, moved by HSE06's own step from its k-point to the true top, and the gap of 1.4 eV is HSE06's by our DFT code. The step from the perfect cell's highest filled level to the valence-band top is 0.41 eV, by two HSE06 runs in our DFT code on r²SCAN's structures: the perfect supercell at its one k-point, and the crystal's own cell on a k-mesh. Having only one k-point shifts that level, usually downwards through the exact exchange, and counting the step from it cancels that error.", "A charge of +2 isn't counted, since its last carriers may belong to the host, and stay near the defect only in so small a cell. But it may be a real state of the defect.", "As the Fermi level rises through the gap, the defect's charge seems to go from +2 to +1, then 0, then −1. (+2/+1) isn't settled, and came out 0.00 eV above the valence-band top and 1.43 eV below the conduction-band bottom. (+1/0) lies 0.90 eV above the valence-band top and 0.53 eV below the conduction-band bottom. (0/−1) lies 1.18 eV above the valence-band top and 0.25 eV below the conduction-band bottom.", "Counting from the valence-band top, the study from r²SCAN's energies, in the same gap, has (+1/0) at 0.87 eV; (0/−1) at 1.18 eV.", "At a charge of +2, with one unpaired electron and 57% of the atoms' spin on three As, it has 4 As at 2.61 to 2.65 Å, where Cd had 4 As at 2.65 Å. At a charge of +1, it has 4 As at 2.60 to 2.68 Å, where Cd had 4 As at 2.65 Å. At a charge of 0, with one unpaired electron and 51% of the atoms' spin on one As, it has 4 As at 2.53 to 2.85 Å, where Cd had 4 As at 2.65 Å, and lies 0.4 Å off the site. At a charge of −1, it has 3 As at 2.47 to 2.70 Å and 1 Cd at 2.85 Å, where Cd had 4 As at 2.65 Å, and lies 0.9 Å off the site.", "That near the valence-band top, and at so high a charge, (+2/+1) may not lie in the gap at all, given the error of the correction for the cell's size. Not every starting structure settled in the search for a distortion that traps an electron at a charge of +1, so a lower state at a charge of 0 may have been missed.", "Places off the site weren't searched at a charge of +3, and so small an ion may lie lower at one. Only the nearest neighbours are listed, so longer bonds may be left out.", "The remaining notes are on the crystal's structure and ground state.", "At its size, the gap in r²SCAN is typically 20 to 40% too narrow, by our tests, and can be under half the real one."]}, "run_times": {"this_property": ["Our DFT code, r²SCAN single point (8 atoms, 75 k-points): 4 s on 4 vCPUs (AMD EPYC).", "Our DFT code, HSE06 single point with band energies (8 atoms, 75 k-points, bands at 4 k-points): 55 s on 16 vCPUs (Intel Xeon).", "Our DFT code, r²SCAN single point with band energies (8 atoms, 5×5×5 k-mesh, bands at 4 k-points): 9 s on 4 vCPUs (AMD EPYC).", "Our DFT code, r²SCAN DFPT Γ-point phonons, permittivity and Born charges with their ground state (8 atoms, 147 k-points, 147-point k-mesh for the density and further k-points of its own for the field's response): 3.1 min on 4 vCPUs (Intel Xeon 6975P-C).", "pydefect, finite-size charge corrections, 34 runs: 2 to 3 s each on 4 vCPUs, summing to 73 s.", "Our DFT code, HSE06 single point of the perfect supercell for the step to the valence-band top (48 atoms, 1 k-point): 12 s on 16 vCPUs (Intel Xeon).", "Our DFT code, HSE06 single point with band edges for the step to the valence-band top (8 atoms, 125 k-points): 12 s on 16 vCPUs (Intel Xeon).", "Its runs, timed or not, include those on the perfect crystal, and the semilocal search for the defect's structures."]}}